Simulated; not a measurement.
{"formula": "Ag4ZnGa", "space_group": "Pmm2", "property": "orbital make-up of the electronic states", "method": {"name": "r²SCAN, with Löwdin's projections of the states", "program": "our DFT code", "known_error": "In our tests on 61 crystals, our DFT code and VASP agreed within 0.05 eV on a centre and 1 point on a share nine times in ten, but another choice of orbitals often changes a share by 10 to 60% of itself, and typically moves a centre by 0.1 eV, or by 0.3 for an early metal's d and 0.7 for a metal's p."}, "notes": ["Our DFT code projects the states on free atoms' orbitals, made orthogonal by Löwdin's method, and our own script averages over energy, so counts and shares are approximate.", "A shell's centre is the mean energy of the middle 80% of its filled states, over all its element's atoms, and its marks are the means around their 10% and 90% points. Its count includes its share of the bonds, so a formally empty shell has one too.", "In our tests against measurement (in arXiv:1505.05245 and arXiv:2007.11150), r²SCAN put the d states of Zn and Cd 1.6 to 3.2 eV too high.", "Energies are from the Fermi level, and states are counted down to −12 eV, or −17 for Zn 3d, Ga 4s and Ga 4p. A shell may have gaps between its marks, so its centre is a mean and needn't be a level. Weight in a distant band can pull a mark far out, and the centre too.", "Densities of states are of both spins, and are converged to about 5%, except beside narrow peaks and in dips. Those at the Fermi level are averaged over about 0.1 eV, so beside a steep edge they take in its tail."], "caution": "Some of these results are doubtful; see the notes after them.", "values": {"filled_shells": {"Ag 4d": {"electrons_per_atom": 9.8, "centre_eV": -5.12, "lower_mark_eV": -6.4, "upper_mark_eV": -3.9}, "Zn 3d": {"electrons_per_atom": 10.0, "centre_eV": -7.68, "lower_mark_eV": -7.9, "upper_mark_eV": -6.8}, "Ga 4s": {"electrons_per_atom": 1.4, "centre_eV": -6.38, "lower_mark_eV": -9.3, "upper_mark_eV": -1.4}, "Ga 4p": {"electrons_per_atom": 2.6, "centre_eV": -3.51, "lower_mark_eV": -7.2, "upper_mark_eV": -0.6}}, "states_at_the_fermi_level_per_eV_per_atom": 0.21, "mean_states_per_eV_per_atom_in_ranges_from_the_fermi_level": {"−1.5 to 0 eV": 0.28, "−0.3 to 0 eV": 0.23, "0 to 0.3 eV": 0.19, "0 to 1.5 eV": 0.23}, "shares_at_the_fermi_level_percent": {"Ga 4p": 28, "Ag 4d": 12, "Ga 4s": 6, "the rest": 54}, "states_at_the_fermi_level_per_eV_per_atom_of_its_element": {"Ag 4d": 0.037, "Zn 3d": 0.004, "Ga 4s": 0.074, "Ga 4p": 0.35}}, "structure": {"cell": {"a": 2.842, "b": 4.492, "c": 7.812}, "sites": [["Ag", "1a", 0, 0, 0], ["Ag", "1b", 0, 0.5, 0.498], ["Ag", "1c", 0.5, 0, 0.6614], ["Ag", "1d", 0.5, 0.5, 0.1699], ["Zn", "1a", 0, 0, 0.3315], ["Ga", "1b", 0, 0.5, 0.8323]], "relaxed_in": "r²SCAN", "starting_structure": "a calculated one from the Alexandria database"}, "ground_state": {"method": "r²SCAN", "program": "our DFT code", "energy_above_hull_meV_per_atom": 34, "magnetic_order": "none"}, "notes_on_the_results": {"notes": ["Within 1.5 eV of the Fermi level the density of states, per eV and atom and averaged over about 0.1 eV, is highest (0.31) at −1.45 eV. Within 1.5 eV of the Fermi level it is lowest (0.19) at +0.15 eV.", "The rest of the states lies in shells that aren't named, such as most elements' outer s, or in no orbital, as between the atoms. At the Fermi level it is so large that the named shells are a poor description. Most metals' empty p shells aren't projected on, so their neighbours' counts and shares take in part of that weight.", "The remaining notes are on the crystal's structure and ground state.", "The crystal lies 34 meV per atom above another structure of this formula, one from Alexandria in space group Pnma."]}, "run_times": {"this_property": ["Our DFT code, r²SCAN single point with density of states (6 atoms, 480 k-points, 3,105-point k-mesh for the density of states): 48 s on 16 vCPUs (Intel Xeon)."]}}